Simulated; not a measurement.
{"material": "amorphous C₅₆H₄₄ at 1.779 g/cm³", "nominal_atomic_percent": {"C": 56.0, "H": 44.0}, "how_its_cells_were_made": "Learned potentials (NEPs) cooled 6 melts of about 146 atoms (starting temperature 4000 K) at 8.8 to 140 K/ps, at the stated density. Of several coolings of each, the amorphous one of lowest energy was annealed by the learned potential PET-MAD. The amorphous ones were 6 from NEP89. VASP, in r²SCAN+rVV10 without spin, then relaxed each glass's atoms at 0 K. Springs hindered gas molecules from forming while it was hot. The density is an input. So fast a quench leaves far more dangling bonds than a real film has, and the composition may really crystallise or unmix.", "remarks": ["Some of these results are doubtful; see the notes after them."], "cell": "Number 1 of 6. One cell's values scatter about the glass's.", "atoms_in_the_cell": {"C": 81, "H": 64}, "structure": {"method": "A learned potential's quench, last relaxed in r²SCAN+rVV10 by our DFT code.", "cubic_cell_side_angstrom": 9.893, "positions_angstrom": {"C": [[8.09, 9.09, 2.62], [2.41, 6.16, 4.93], [1.38, 0.14, 2.86], [7.93, 3.77, 8.31], [5.84, 3.01, 5.84], [9.25, 4.36, 1.77], [4.05, 4.76, 0.83], [8.86, 2.19, 4.88], [6.58, 7.08, 3.34], [3.46, 5.8, 1.55], [9.18, 8.8, 8.8], [5.2, 4.39, 3.48], [5.73, 5.11, 4.65], [5.21, 8.02, 7.26], [9.32, 6.59, 5.24], [8.46, 0.03, 9.25], [2.66, 3.24, 2.03], [9.86, 8.95, 7.6], [1.91, 0.18, 1.52], [4.47, 2.7, 8.84], [0.4, 0.21, 5.46], [1.33, 3.77, 7.55], [6.55, 9.66, 4.92], [7.41, 8.46, 5.01], [4.26, 2.4, 0.39], [1.61, 6.15, 8.14], [3.19, 8.15, 1.98], [8.39, 5.08, 8.95], [6.31, 0.51, 6.18], [2.59, 7.96, 3.23], [9.86, 1.19, 4.55], [2.02, 0.65, 9.06], [2.35, 4.96, 7.63], [1.9, 6.95, 9.18], [9.57, 3.81, 3.13], [6.31, 4.37, 5.68], [4.35, 8.79, 6.33], [7.92, 2.47, 9.17], [2.62, 5.55, 2.64], [3.1, 9.37, 1.32], [7.81, 4.74, 1.47], [0.95, 3.87, 3.58], [5.17, 4.93, 9.79], [8.88, 1.22, 7.2], [8.4, 1.21, 8.52], [4.47, 1.23, 1.0], [6.19, 6.45, 4.48], [0.75, 7.23, 0.13], [3.33, 7.21, 9.54], [7.62, 5.69, 0.23], [9.4, 7.67, 9.72], [1.33, 9.13, 5.07], [6.91, 7.07, 5.65], [8.27, 2.25, 6.28], [9.69, 0.17, 6.78], [1.35, 0.76, 0.41], [5.1, 4.03, 8.74], [8.05, 6.06, 5.8], [8.51, 3.7, 6.86], [3.31, 0.25, 8.98], [7.79, 7.97, 3.62], [0.09, 4.16, 6.74], [4.52, 2.68, 5.69], [1.13, 3.39, 9.0], [6.74, 1.97, 6.4], [8.58, 3.19, 3.98], [0.44, 1.06, 3.24], [5.81, 0.19, 3.71], [4.01, 1.38, 5.93], [1.86, 9.05, 3.79], [4.82, 0.33, 6.25], [6.14, 5.93, 0.07], [6.25, 7.24, 6.96], [8.23, 7.11, 0.59], [3.69, 3.48, 1.14], [7.66, 4.77, 6.11], [4.08, 9.84, 0.32], [2.07, 4.26, 2.75], [2.48, 6.59, 3.66], [9.05, 7.07, 3.8], [3.59, 7.12, 1.12]], "H": [[0.21, 5.87, 5.15], [3.95, 6.53, 8.97], [8.22, 0.14, 3.13], [6.58, 2.05, 7.48], [8.53, 2.59, 0.17], [3.81, 3.46, 5.44], [6.79, 9.83, 6.97], [5.62, 3.39, 3.39], [8.96, 6.17, 3.2], [3.32, 8.77, 6.7], [6.91, 2.33, 9.57], [0.27, 2.76, 9.14], [8.27, 8.76, 5.61], [0.64, 8.16, 7.31], [9.7, 7.42, 5.82], [1.99, 2.87, 9.37], [0.38, 1.22, 0.47], [2.93, 5.1, 6.73], [9.42, 5.02, 9.26], [2.48, 6.81, 5.79], [9.88, 5.22, 6.86], [9.59, 3.6, 1.06], [1.62, 8.4, 5.8], [3.47, 8.19, 9.12], [0.56, 6.17, 7.9], [0.01, 5.21, 1.57], [7.29, 9.22, 1.9], [1.52, 0.98, 8.16], [1.83, 2.93, 7.04], [4.84, 0.61, 3.96], [6.35, 0.99, 3.18], [3.84, 0.33, 8.05], [9.01, 8.9, 2.07], [4.13, 4.27, 3.52], [5.12, 1.95, 8.39], [6.75, 6.78, 7.81], [5.78, 6.84, 0.53], [3.08, 4.7, 8.39], [2.31, 2.23, 2.18], [1.19, 3.34, 4.49], [2.94, 1.21, 5.85], [8.04, 0.03, 0.35], [7.39, 5.24, 2.34], [5.38, 4.38, 7.75], [4.9, 9.12, 0.2], [4.34, 8.33, 5.34], [5.43, 4.95, 2.59], [0.03, 1.69, 2.47], [2.3, 5.11, 5.11], [0.34, 4.04, 5.7], [8.38, 5.83, 8.16], [6.87, 3.93, 8.13], [0.84, 6.7, 1.08], [0.03, 7.61, 3.46], [8.53, 7.03, 1.62], [7.64, 3.72, 4.05], [1.04, 4.28, 9.62], [5.05, 8.16, 8.31], [7.41, 7.82, 0.54], [6.21, 6.87, 2.35], [7.19, 3.84, 1.33], [5.64, 9.28, 3.0], [4.44, 1.23, 2.08], [3.56, 2.65, 8.23]]}}, "density": {"method": "It's an input.", "g_per_cm3": 1.78}, "pressure": {"method": "The static pressure at that density, in r²SCAN+rVV10 by our DFT code.", "known_error": "It was within 1.5 GPa of VASP's in 19 films. It depends on the quench, and isn't a prediction of a deposited film's stress.", "gpa": 7.8}, "thermal_conductivity": {"method": "Calculated by the harmonic theory of Allen and Feldman, in r²SCAN+rVV10 without spin, by our plane-wave PAW DFT code. That relaxed the cell's atoms again at its volume, to 0.003 eV/Å, and found its force constants by perturbation theory, at 500 eV and the k-point (¼, ¼, ¼). They were interpolated to 4×4×4 wavevectors. The long-ranged forces of the Born charges are left out in this cell, where the filled and empty levels at that k-point, which may be a defect's, lie within 0.5 eV, and the levels there are smeared by 0.05 eV. A mode's diffusivity sums its couplings to the others by the heat flux, and we gave that sum's delta function a Gaussian's standard deviation of 2.4 meV, which is four spacings of the lower half of the modes. The modes have Bose–Einstein statistics, and the structure is frozen at every temperature. Anharmonicity, the long free paths of sound waves, any electrons' heat and a film's interfaces are left out.", "known_error": "It failed its check, and can read far too low. For 17 films of silicon nitride, silicon and carbon at room temperature, it gave a median 0.7 of the measured value, and 0.4 to 1.0 for eight in ten. It told them apart no better than one constant does. Hydrogenated silicon came out at a third of the measured value, and a bulk diamond-like carbon at under a tenth. Three carbon films read 0.8 to 1.5 at room temperature, and 0.4 to 0.9 at 100 K.", "at_300_k_w_per_m_k": 0.885, "along_x_y_and_z_at_300_k_w_per_m_k": [0.646, 1.21, 0.801], "by_temperature_w_per_m_k": {"100 K": 0.342, "150 K": 0.522, "200 K": 0.669, "250 K": 0.788, "300 K": 0.885, "400 K": 1.03, "500 K": 1.13, "600 K": 1.19}}, "notes_on_the_results": {"remarks": ["The cells together hold free molecules, which a real film might lose: 1 CH4."]}, "run_times": ["r²SCAN+rVV10 relaxation, perturbation theory and Allen–Feldman sums in our DFT code (145 atoms): 690 s on 16 vCPUs (AMD EPYC)."]}